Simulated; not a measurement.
{"formula": "K3La3TiS8", "space_group": "R-3m", "property": "orbital make-up of the electronic states", "method": {"name": "r²SCAN+rVV10, with Löwdin's projections of the states", "program": "our DFT code", "known_error": "In our tests on 61 crystals, our DFT code and VASP agreed within 0.05 eV on a centre and 1 point on a share nine times in ten, but another choice of orbitals often changes a share by 10 to 60% of itself, and typically moves a centre by 0.1 eV, or by 0.3 for an early metal's d and 0.7 for a metal's p."}, "notes": ["Our DFT code projects the states on free atoms' orbitals, made orthogonal by Löwdin's method, and our own script averages over energy, so counts and shares are approximate.", "A shell's centre is the mean energy of the middle 80% of its filled states, over all its element's atoms, and its marks are the means around their 10% and 90% points. Its count includes its share of the bonds, so a formally empty shell has one too.", "Energies are from the valence-band top, and states are counted down to −12 eV, or −17 for K 3p, La 5d, Ti 3d and S 3p. A shell may have gaps between its marks, so its centre is a mean and needn't be a level. Weight in a distant band can pull a mark far out, and the centre too.", "The shares of the highest filled and the lowest empty state are means over any states that are degenerate with them. Those within 0.3 eV can differ, since a flatter band nearby can outweigh that state.", "The rest of the states lies in shells that aren't named, such as most elements' outer s, or in no orbital, as between the atoms. Most metals' empty p shells aren't projected on, so their neighbours' counts and shares take in part of that weight.", "The d shell of La is wide enough to take in part of the neighbours' states, so its weight in the filled states can be too high.", "The f shell of La is empty in the free atom, so its count is mixed in from other states, and its weight in the filled states depends much on the projection.", "The remaining notes are on the crystal's structure and ground state.", "The gap in r²SCAN+rVV10 is typically 20 to 30% too narrow, by our tests."], "values": {"filled_shells": {"K 3p": {"electrons_per_atom": 6.0, "centre_eV": -12.59, "lower_mark_eV": -12.7, "upper_mark_eV": -12.3}, "La 5d": {"electrons_per_atom": 1.7, "centre_eV": null, "lower_mark_eV": null, "upper_mark_eV": -0.8}, "La 4f": {"electrons_per_atom": 0.2, "centre_eV": -0.81, "lower_mark_eV": -4.0, "upper_mark_eV": -0.2}, "Ti 3d": {"electrons_per_atom": 2.5, "centre_eV": null, "lower_mark_eV": null, "upper_mark_eV": -1.3}, "S 3p": {"electrons_per_atom": 4.8, "centre_eV": -1.35, "lower_mark_eV": -2.5, "upper_mark_eV": -0.3}}, "shares_within_0.3_eV_of_the_valence_band_top_percent": {"S 3p": 91, "La 4f": 4, "La 5d": 2, "the rest": 3}, "shares_within_0.3_eV_of_the_conduction_band_bottom_percent": {"Ti 3d": 77, "S 3p": 12, "La 5d": 5, "La 4f": 1, "the rest": 4}, "shares_of_the_highest_filled_state_percent": {"S 3p": 92, "La 4f": 5, "the rest": 2}, "shares_of_the_lowest_empty_state_percent": {"Ti 3d": 67, "La 5d": 18, "S 3p": 9, "the rest": 5}}, "structure": {"cell": {"a": 8.22, "c": 22.055}, "sites": [["K", "9d", 0.5, 0, 0.5], ["La", "9e", 0.5, 0, 0], ["Ti", "3a", 0, 0, 0], ["S", "6c", 0, 0, 0.2614], ["S", "18h", 0.146, 0.854, 0.0636]], "relaxed_in": "r²SCAN+rVV10", "starting_structure": "a calculated one from the Alexandria database"}, "ground_state": {"method": "r²SCAN+rVV10", "program": "our DFT code", "energy_above_hull_meV_per_atom": 73, "magnetic_order": "none"}, "notes_on_the_results": {"notes": ["Part of La 5d lies far down, among the s bands, which pull its lower mark down to −11.1 eV, and can pull its centre too, which comes out at −2.87 eV, so neither is given as a value.", "Part of Ti 3d lies far down, among the s bands, which pull its lower mark down to −5.6 eV, and can pull its centre too, which comes out at −1.99 eV, so neither is given as a value.", "The highest energy at which K 3p holds most of the states is −12.48 eV, and the next band begins 0.65 eV above that."]}, "run_times": {"this_property": ["Our DFT code, r²SCAN+rVV10 single point with density of states (15 atoms, 4×4×4 k-mesh, 8×8×8 k-mesh for the density of states): 56 s on 16 vCPUs (Intel Xeon)."]}}